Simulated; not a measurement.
{"material": "amorphous SiO₂/largely crystalline HfO₂ with an oxide layer of 75% Ca and 25% Sn", "family": "dipole layers between amorphous silica and largely crystalline hafnia", "design": {"dopant": "Sn", "codopant": "Ca", "share": 75}, "added_cations_1e14_per_cm2": {"Ca": 5.44, "Sn": 1.81}, "method": "Learned potentials made this structure. NEP89 quenched the two films, and PET-MAD relaxed them, and then, with every mass set to 25 u, melted the middle of the stack at 5000 K, held it at 3200 K for 4.5 ps, cooled it to 1400 K in 9 ps and then to 100 K, and relaxed it. r²SCAN at 500 eV (PAW, Γ point, dipole correction) then relaxed it for up to 12 steps, towards 0.12 eV/Å. Atoms tagged 0 stayed where the potentials put them, and those tagged 2 moved as one body. The undoped stacks' and crystalline oxides' values were calculated beforehand in the DFT code, with the same PAW files. A threshold shift is the vacuum step of a blank, which is the same stack with a layer of HfO₂, less this stack's.", "check_against_measurements": "This method missed its check: for six elements, differences between mean shifts were 0.32 V off, where 0.25 was allowed and predicting no change gives 0.44. That supports a large change's direction, and not its size. The other quantities are unchecked. No measured shift was compared for Ca. No measured shift was compared for Sn.", "limits": "There is no silicon channel, gate metal or fixed charge, and the layer was put at the interface by hand. The potentials have no explicit long-range electrostatics. PET-MAD's energies favour large dipoles more than r²SCAN's do, so it probably exaggerates differences between layers. The slab's free faces can set its gap. The melt's height is fixed by an assumed volume for each oxide, which the added thickness mostly repeats.", "note": "This is one small glass. Its step scatters from glass to glass by 0.6 to 1.2 V, depending on the layer, so only the mean of many is a prediction. A state's shares are as the DFT code divides it among the atoms, and another division would give other shares.", "zero_of_the_shifts": "The blank only adds HfO₂ to HfO₂, which should shift nothing, yet its vacuum step lies 0.26 ± 0.05 V from that of the stack with no layer, for an unknown cause. So the zero of these shifts is unsure by about that much, and those from the blank were mostly more negative than the measured ones.", "threshold_shift_of_all_cells_V": {"mean": -0.666, "standard_error": 0.08, "cells": 123, "mean_from_the_stack_with_no_layer": -0.394}, "r2SCAN": {"vacuum_step_hafnia_less_silica_eV": -1.079, "slab_gap_eV": 2.784, "highest_filled_state_shares": {"O": 0.95, "Si": 0.0, "Hf": 0.05, "Ca": 0.0, "Sn": 0.0}, "lowest_empty_state_shares": {"O": 0.59, "Si": 0.03, "Hf": 0.05, "Ca": 0.05, "Sn": 0.28}, "threshold_shift_V": -0.011, "largest_force_left_eV_per_angstrom": 0.077, "dopants": {"Ca": {"effective_coordination_number": 4.34, "oxygen_bond_angstrom": 2.322, "share_of_its_oxygens_on_Si": 0.68, "share_of_its_oxygens_on_Hf": 0.32}, "Sn": {"effective_coordination_number": 4.82, "oxygen_bond_angstrom": 2.037, "share_of_its_oxygens_on_Si": 0.5, "share_of_its_oxygens_on_Hf": 0.6}}, "Si_O_Si_bridges": 39, "oxygens_on_one_Si": 18, "O_O_bonds": 0}, "structure_from_the_learned_potentials": {"cell_angstrom": [10.5, 10.5, 29.0], "elements": "O O O Si O O Si Si O O O O O O Si O O Si Si O O O Si O O Si Si Si Si O O O Si Si O O O O O O O O O Si O Si O O O O O O Si Si Si O Si O Si O Si O O Si O Si Si O O O O O O O Hf Hf O O O Hf O O O Hf O Hf Hf O O O O Hf O Hf O O Hf O Hf O Hf O O Hf O Hf O O O O O O Hf O O O O Hf Hf Hf O O O O O Hf O Hf O O O Hf Hf Hf O O Hf O Hf O O O O O Ca Ca Sn O O O Ca Ca O O O O Ca Ca O O Sn O", "tags": "010101000100110001111001111100000010100001110011001100111000000011110011212111122111122221111111211112222122122221112211222111121211211221221121111111111111111111", "positions_angstrom": [[1.491, 1.993, 8.846], [2.061, 4.303, 10.184], [9.067, 2.102, 5.34], [8.78, 6.782, 14.977], [9.126, 8.83, 7.498], [0.684, 5.126, 12.475], [10.117, 4.784, 8.222], [3.852, 3.66, 6.509], [1.049, 8.034, 7.565], [1.45, 10.294, 10.757], [8.272, 7.332, 5.498], [5.706, 0.946, 8.067], [7.617, 2.138, 9.781], [0.187, 10.271, 8.618], [5.2, 6.271, 7.124], [8.322, 10.027, 5.303], [3.523, 3.583, 8.07], [0.721, 0.827, 9.688], [2.12, 4.719, 11.792], [2.771, 5.364, 17.646], [8.84, 9.694, 15.623], [2.605, 4.09, 5.597], [10.39, 8.672, 8.501], [3.645, 2.215, 10.401], [1.013, 9.922, 15.901], [8.977, 2.892, 10.449], [6.68, 8.839, 10.744], [3.788, 5.474, 16.29], [1.323, 4.971, 5.972], [8.034, 4.657, 5.694], [4.728, 7.453, 6.118], [4.507, 6.543, 8.571], [7.152, 0.854, 8.819], [3.943, 8.838, 6.414], [2.603, 7.934, 10.163], [4.949, 4.838, 6.42], [9.63, 4.358, 9.77], [9.481, 3.463, 7.518], [6.614, 1.457, 5.622], [8.233, 0.871, 7.6], [0.058, 4.29, 5.232], [7.2, 9.972, 9.662], [4.616, 1.628, 12.963], [3.944, 7.977, 9.261], [1.112, 4.947, 7.6], [1.286, 8.006, 5.952], [10.085, 1.686, 10.464], [5.292, 3.795, 11.739], [4.82, 10.1, 5.987], [6.773, 6.34, 7.385], [2.644, 3.334, 12.516], [10.482, 8.066, 9.99], [9.26, 3.594, 5.901], [5.319, 1.043, 6.477], [2.694, 3.024, 9.357], [5.105, 8.464, 10.29], [4.087, 2.73, 11.932], [9.29, 6.03, 7.583], [9.034, 8.709, 5.874], [0.013, 8.662, 5.224], [8.076, 6.075, 6.501], [2.578, 8.879, 5.564], [1.52, 6.485, 5.475], [8.101, 0.973, 5.977], [7.367, 7.393, 10.838], [1.341, 8.659, 10.904], [10.243, 8.98, 16.09], [0.924, 8.108, 12.316], [3.565, 8.89, 7.993], [4.25, 2.17, 6.081], [8.98, 5.196, 14.935], [6.812, 9.661, 12.16], [6.905, 5.393, 23.069], [7.66, 4.137, 20.168], [4.193, 5.63, 23.169], [4.638, 9.096, 19.465], [5.212, 7.052, 19.306], [10.463, 8.428, 17.635], [3.697, 4.297, 15.27], [4.309, 1.727, 23.209], [8.217, 0.278, 23.211], [10.257, 7.528, 15.239], [5.073, 3.551, 19.52], [9.42, 8.932, 19.416], [6.797, 0.424, 14.622], [6.974, 7.32, 22.383], [1.41, 3.586, 21.6], [5.271, 7.343, 23.602], [10.49, 3.51, 23.189], [5.91, 1.549, 16.967], [0.794, 1.576, 17.949], [1.444, 3.592, 17.88], [3.185, 2.292, 17.411], [2.211, 0.276, 17.386], [8.33, 2.313, 17.79], [2.899, 8.618, 17.862], [9.567, 9.1, 23.004], [2.57, 6.614, 20.08], [4.083, 5.321, 19.403], [7.592, 7.34, 15.933], [9.637, 1.536, 19.209], [8.033, 8.078, 23.776], [8.32, 6.203, 21.238], [9.183, 5.13, 22.763], [5.7, 1.976, 21.776], [4.9, 1.781, 18.626], [2.723, 2.136, 22.127], [4.903, 5.417, 21.354], [8.359, 1.292, 20.831], [2.338, 5.042, 22.606], [2.987, 0.019, 23.368], [8.492, 9.034, 21.294], [6.395, 3.898, 21.621], [5.651, 8.759, 17.464], [3.315, 9.403, 21.046], [2.323, 3.924, 19.792], [10.266, 6.79, 23.249], [4.182, 8.957, 22.838], [6.686, 6.886, 17.711], [7.784, 0.919, 16.424], [4.64, 3.677, 23.684], [5.501, 0.038, 23.329], [8.028, 3.317, 22.668], [7.957, 5.223, 17.69], [0.138, 7.322, 19.959], [9.085, 5.455, 19.483], [8.276, 7.452, 13.541], [9.394, 1.822, 22.546], [5.153, 5.6, 17.174], [0.215, 0.372, 23.156], [0.493, 3.622, 16.086], [9.092, 3.858, 16.714], [6.837, 0.137, 21.703], [1.432, 7.077, 18.419], [3.502, 0.322, 18.969], [2.886, 7.37, 23.064], [1.696, 0.24, 21.635], [8.521, 2.463, 15.291], [1.302, 6.847, 21.857], [5.807, 8.791, 21.436], [0.353, 1.93, 21.035], [0.023, 5.08, 21.162], [0.844, 8.816, 21.972], [8.676, 10.418, 18.245], [10.1, 3.5, 13.785], [6.826, 1.682, 12.63], [7.069, 9.033, 14.12], [3.261, 6.925, 15.655], [10.075, 3.567, 18.864], [0.388, 10.28, 19.882], [4.332, 2.084, 15.239], [1.846, 6.79, 13.809], [8.622, 3.21, 11.975], [0.231, 5.605, 17.923], [8.108, 7.402, 18.979], [3.16, 5.91, 12.102], [9.433, 6.701, 11.638], [5.307, 5.918, 11.454], [5.894, 0.197, 19.702], [5.281, 8.267, 14.43], [4.224, 8.676, 16.074], [3.592, 0.026, 15.91]]}, "structure_after_r2SCAN": {"cell_angstrom": [10.5, 10.5, 29.0], "elements": "O O O Si O O Si Si O O O O O O Si O O Si Si O O O Si O O Si Si Si Si O O O Si Si O O O O O O O O O Si O Si O O O O O O Si Si Si O Si O Si O Si O O Si O Si Si O O O O O O O Hf Hf O O O Hf O O O Hf O Hf Hf O O O O Hf O Hf O O Hf O Hf O Hf O O Hf O Hf O O O O O O Hf O O O O Hf Hf Hf O O O O O Hf O Hf O O O Hf Hf Hf O O Hf O Hf O O O O O Ca Ca Sn O O O Ca Ca O O O O Ca Ca O O Sn O", "tags": "010101000100110001111001111100000010100001110011001100111000000011110011212111122111122221111111211112222122122221112211222111121211211221221121111111111111111111", "positions_angstrom": [[1.491, 1.993, 8.846], [2.041, 4.282, 10.144], [9.067, 2.102, 5.34], [8.638, 6.319, 14.682], [9.126, 8.83, 7.498], [0.644, 4.989, 12.388], [10.117, 4.784, 8.222], [3.852, 3.66, 6.509], [1.049, 8.034, 7.565], [1.438, 10.306, 10.755], [8.272, 7.332, 5.498], [5.706, 0.946, 8.067], [7.604, 2.154, 9.734], [0.18, 10.271, 8.613], [5.2, 6.271, 7.124], [8.322, 10.027, 5.303], [3.523, 3.583, 8.07], [0.719, 0.827, 9.677], [2.121, 4.651, 11.751], [2.66, 4.949, 17.31], [8.741, 9.298, 15.265], [2.605, 4.09, 5.597], [10.39, 8.672, 8.501], [3.736, 2.243, 10.335], [0.919, 9.45, 15.532], [8.944, 2.873, 10.418], [6.753, 8.762, 10.62], [3.72, 5.041, 16.0], [1.323, 4.971, 5.972], [8.034, 4.657, 5.694], [4.728, 7.453, 6.118], [4.507, 6.543, 8.571], [7.152, 0.854, 8.819], [3.943, 8.838, 6.414], [2.632, 7.96, 10.187], [4.949, 4.838, 6.42], [9.602, 4.37, 9.768], [9.481, 3.463, 7.518], [6.614, 1.457, 5.622], [8.233, 0.871, 7.6], [0.058, 4.29, 5.232], [7.235, 9.974, 9.63], [4.837, 1.672, 12.778], [3.964, 7.962, 9.263], [1.112, 4.947, 7.6], [1.286, 8.006, 5.952], [10.075, 1.689, 10.444], [5.212, 4.035, 11.695], [4.82, 10.1, 5.987], [6.773, 6.34, 7.385], [2.681, 3.259, 12.424], [10.506, 8.048, 9.973], [9.26, 3.594, 5.901], [5.319, 1.043, 6.477], [2.713, 3.013, 9.344], [5.142, 8.467, 10.275], [4.201, 2.81, 11.839], [9.29, 6.03, 7.583], [9.034, 8.709, 5.874], [0.013, 8.662, 5.224], [8.076, 6.075, 6.501], [2.578, 8.879, 5.564], [1.52, 6.485, 5.475], [8.101, 0.973, 5.977], [7.464, 7.346, 10.578], [1.342, 8.663, 10.901], [10.126, 8.556, 15.762], [0.889, 8.149, 12.309], [3.565, 8.89, 7.993], [4.25, 2.17, 6.081], [8.842, 4.743, 14.682], [6.965, 9.47, 12.093], [6.792, 4.968, 22.734], [7.559, 3.709, 19.829], [4.08, 5.206, 22.834], [4.503, 8.668, 19.146], [5.113, 6.651, 18.984], [10.347, 8.02, 17.302], [3.658, 3.843, 15.015], [4.197, 1.303, 22.874], [8.104, -0.146, 22.876], [10.098, 7.091, 14.947], [4.944, 3.135, 19.243], [9.317, 8.504, 19.107], [6.513, -0.077, 14.57], [6.862, 6.896, 22.048], [1.298, 3.162, 21.265], [5.158, 6.918, 23.267], [10.378, 3.086, 22.853], [5.776, 1.17, 16.757], [0.67, 1.132, 17.585], [1.341, 3.157, 17.549], [3.06, 1.843, 17.094], [2.106, -0.17, 17.048], [8.197, 1.901, 17.508], [2.799, 8.188, 17.517], [9.454, 8.676, 22.669], [2.464, 6.188, 19.749], [3.978, 4.904, 19.082], [7.475, 6.951, 15.631], [9.541, 1.118, 18.884], [7.921, 7.654, 23.441], [8.207, 5.778, 20.903], [9.07, 4.705, 22.428], [5.587, 1.552, 21.441], [4.735, 1.368, 18.37], [2.611, 1.712, 21.792], [4.79, 4.993, 21.019], [8.255, 0.857, 20.494], [2.226, 4.618, 22.271], [2.875, -0.405, 23.033], [8.379, 8.609, 20.959], [6.282, 3.474, 21.286], [5.586, 8.346, 17.108], [3.194, 8.966, 20.716], [2.21, 3.501, 19.448], [10.153, 6.365, 22.914], [4.07, 8.532, 22.503], [6.583, 6.454, 17.422], [7.618, 0.473, 16.23], [4.527, 3.253, 23.348], [5.388, -0.387, 22.994], [7.915, 2.893, 22.332], [7.856, 4.804, 17.356], [0.031, 6.904, 19.627], [8.984, 5.028, 19.163], [8.127, 6.965, 13.252], [9.282, 1.397, 22.21], [5.064, 5.147, 16.917], [0.102, -0.052, 22.821], [0.366, 3.191, 15.769], [8.948, 3.41, 16.386], [6.724, -0.287, 21.368], [1.329, 6.657, 18.095], [3.346, -0.116, 18.66], [2.773, 6.946, 22.729], [1.584, -0.184, 21.3], [8.324, 1.982, 14.968], [1.19, 6.423, 21.522], [5.695, 8.367, 21.1], [0.242, 1.509, 20.694], [-0.088, 4.652, 20.821], [0.732, 8.392, 21.637], [8.559, 9.981, 17.916], [10.24, 3.224, 13.535], [7.044, 1.464, 12.823], [7.064, 8.634, 13.946], [3.261, 6.502, 15.345], [9.977, 3.139, 18.516], [0.288, 9.858, 19.536], [4.292, 1.662, 14.985], [1.644, 6.708, 13.703], [8.591, 3.147, 11.945], [0.135, 5.194, 17.596], [8.015, 6.978, 18.657], [3.042, 5.91, 12.126], [9.364, 6.449, 11.35], [5.239, 6.132, 12.029], [5.75, -0.23, 19.377], [5.25, 7.799, 14.03], [4.19, 8.263, 15.706], [3.484, -0.422, 15.55]]}, "run_times": ["melt and quench of 2 cells with the learned potential PET-MAD, 64 runs (162 atoms): 1,901 to 6,134 s each on 4 vCPUs (AMD EPYC, Intel Xeon).", "r²SCAN relaxation, 128 runs (162 atoms): 123 to 1,045 s each on 16 vCPUs (AMD EPYC, Intel Xeon).", "HSE06 single point, 4 runs (162 atoms): 644 to 1,051 s each on 16 vCPUs (Intel Xeon)."]}